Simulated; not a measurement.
{"formula": "Ag3CrO4F", "space_group": "P-43m", "property": "band gap under pressure", "method": {"name": "r²SCAN, from cells of slightly less and more volume with the shape and atoms relaxed, at 0 K", "program": "dft", "known_error": "In our tests of r²SCAN on nine mostly stiff crystals without moments, the gap's dE/d ln V was on average 1.0 eV from the measured one and its dE/dP 7 meV per GPa, though a soft crystal's error per GPa can be many times that."}, "notes": ["The remaining notes are on the crystal's structure and ground state.", "The gap in r²SCAN is typically 20 to 30% too narrow, by our tests."], "structure": {"cell": {"a": 5.033}, "sites": [["Ag", "3c", 0, 0.5, 0.5], ["Cr", "1a", 0, 0, 0], ["O", "4e", 0.1896, 0.1896, 0.1896], ["F", "1b", 0.5, 0.5, 0.5]], "relaxed_in": "r²SCAN", "starting_structure": "a calculated one, made by putting other elements into a structure from the Materials Project or the Crystallography Open Database and relaxing it with the learned potential PET-OMat"}, "values": {"gap_slope_with_pressure_meV_per_GPa": -35.3, "gap_slope_with_log_volume_eV": 2.71, "least_direct_gap_slope_with_log_volume_eV": 2.68, "hydrostatic_bulk_modulus_GPa": 76.6}, "ground_state": {"method": "r²SCAN", "program": "dft", "energy_above_hull_meV_per_atom": 12, "band_gap_eV": 1.45, "magnetic_order": "none"}, "notes_on_the_results": {"notes": ["With 2% less and more volume (steps of 0.02 in ln V), and the shape and atoms relaxed, the pressure changes by +1.62 and −1.44 GPa, which is a bulk modulus of 76.6 GPa.", "The r²SCAN gap changes by −54 meV when squeezed and by +55 meV when stretched, so dE/d ln V is 2.71 eV and dE/dP is −35.3 meV per GPa.", "The least direct gap changes by −53 meV when squeezed and by +54 meV when stretched, so its dE/d ln V is 2.68 eV and its dE/dP is −34.9 meV per GPa."]}, "run_times": {"this_property": ["r²SCAN relaxation in a fixed cell, 3 runs (9 atoms, 500 k-points): from 12 s (1 step) to 22 s (4 steps) on 4 vCPUs (AMD EPYC), summing to 54 s.", "r²SCAN single point with band energies, 3 runs (9 atoms, 5×5×5 k-mesh, bands at 14 k-points): 6 to 8 s each on 4 vCPUs (AMD EPYC), summing to 22 s.", "Together these used 5.1 vCPU-minutes."]}}